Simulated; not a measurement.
{"material": "Pm-3n Mo₃Si(110) on P6₂22 NbGe₂(10-10)", "family": "joints between two conductors", "design": {"substrate": "NbGe2", "film": "Mo3Si", "fit": 1}, "method": "One abrupt interface between two stoichiometric slabs in vacuum, at 0 K, with the film strained to the substrate. Indices are on the axes of each space group's standard setting. Each crystal was relaxed beforehand in r²SCAN+rVV10 in VASP. The learned potential PET-MAD ranked its faces and endings, and with D3 chose the arrangement, and but for magnetic metals and some other magnets set the film's thinning and inner displacements and each slab's far face, which DFT holds as they are. r²SCAN+rVV10 in our DFT code (PAW, 480 eV, dipole correction) relaxed up to 6 Å on each side of the interface, and the same atoms of each slab alone, for up to three pairs of endings. The values are those of the pair with the highest work of separation less the cost of its two cuts, which is the potential's less what the bare slabs gain in DFT.", "check_against_measurements": {"summary": "The works were compared with published values for 30 pairs. The 6 pairs of solid elements, whose values rest on estimated surface energies, were 0.27 J/m² off (root mean square), but the 24 of a metal on a carbide, nitride or boride, mostly measured as liquid drops and then raised by 28% (the median by which the solid metals' calculated surface energies exceed their liquids' measured surface tensions), were 1.3 J/m² too high on average, and their differences hardly beat predicting none (1.15 against 1.26 J/m²). The work functions of 41 faces, nearly all of elements, were 0.31 eV off, and 0.11 eV too low on average. Works between other compounds, and the distance, are unchecked. About a fifth of the library was added after this comparison: most of its magnets, ordered alloys and semimetals, every crystal of over 24 atoms, and those with Pr, Nd or a noble gas.", "properties": {"work of separation": {"bar": "missed, with an error in a change of 1.18 J/m², against a bar of 0.45 and 1.44 for predicting no change", "least_change_taken_as_resolved": "1.45 J/m²"}, "contact potential": {"bar": "missed, with an error in a change of 0.41 eV, against a bar of 0.30 and 0.82 for predicting no change", "least_change_taken_as_resolved": "0.45 eV"}}}, "warnings": ["Nothing tests how far the two crystals would react in time, or whether this interface could be grown. Other faces, endings or oxygen contents can give very different values."], "caution": "Some of these results are doubtful; see the notes after them.", "substrate": {"formula": "NbGe2", "space_group": "P6_222", "lattice_lengths_A": [4.957, 4.957, 6.768], "face": "(10-10)", "cells_in_the_ending": 1, "outer_planes_before_relaxing": "Nb, Ge₂ at 0.7 Å, Ge at 1.4 Å, Nb₂ at 2.1 Å", "on_the_relaxed_bare_face": "each element's outermost atom lies at a depth of 0.0 Å for Nb and 0.2 Å for Ge", "bare_work_function_eV": 3.83}, "film": {"formula": "Mo3Si", "space_group": "Pm-3n", "lattice_lengths_A": [4.884, 4.884, 4.884], "face": "(110)", "cells_in_the_ending": 1, "outer_planes_before_relaxing": "Mo₂, Mo₂ at 0.9 Å, Mo₂ at 1.7 Å, Si₂ at 2.6 Å", "on_the_relaxed_bare_face": "each element's outermost atom lies at a depth of 0.0 Å for Mo and 2.5 Å for Si", "note": "The lattice lengths are the unstrained crystal's, and the bare levels the strained film's.", "bare_work_function_eV": 3.86}, "fit": "1 cell of Mo₃Si(110) on 1 of NbGe₂(10-10), with [001] along [1-210], in 33.6 Å² and 59 atoms; the film is strained by +1.5% and −2.0% in the plane and +0.6% along its normal", "values": {"work_of_separation_J_per_m2": 4.65, "shortest_distance_across_A": 2.52, "contact_potential_eV": 0.03}, "standard_errors": {"work_of_separation_J_per_m2": 0.02, "contact_potential_eV": 0.38, "shortest_distance_across_A": 0.02}, "definitions": {"work_of_separation_J_per_m2": "The energy to part the interface into two relaxed slabs, with the film still strained.", "shortest_distance_across_A": "The shortest distance between an atom of the substrate and one of the film.", "contact_potential_eV": "The film's work function less the substrate's, on the bare faces that join.", "standard_errors": "Rough allowances for tied endings, a field in a slab, charge in r²SCAN's bands or a semimetal's gap on the k-mesh. They aren't statistical, and leave out the method's own error."}, "search": ["the learned potential PET-MAD, with D3's dispersion, relaxed 48 placings of 6 pairs of endings, and has a work of separation of 5.08 J/m² for this one", "NbGe₂ ends, before relaxing and in one cell of its face, in Nb, Ge₂ at 0.7 Å, Ge at 1.4 Å, Nb₂ at 2.1 Å", "Mo₃Si ends, before relaxing and in one cell of its face, in Mo₂, Mo₂ at 0.9 Å, Mo₂ at 1.7 Å, Si₂ at 2.6 Å"], "other_endings": ["in the same DFT with NbGe₂ ending in Ge₂, Ge at 0.7 Å, Nb₂ at 1.4 Å, Ge at 2.2 Å, which ranks 0.04 J/m² behind: contact potential −0.73 eV and work of separation 4.60 J/m², with a bare work function of 4.59 eV for NbGe₂ and Mo–Ge nearest across (its joined cell's furthest atom, of Ge, moved 1.10 Å)", "in the same DFT with Mo₃Si ending in Si, Mo₂ at 0.9 Å, Mo₂ at 1.7 Å, Mo₂ at 2.6 Å (the cut goes through a plane of Si₂, and leaves it partly filled, with Si), which ranks 1.03 J/m² behind: contact potential +0.78 eV and work of separation 3.59 J/m², with a bare work function of 4.61 eV for Mo₃Si and Si–Ge nearest across (its joined cell's furthest atom, of Si, moved 0.38 Å)", "another pair of endings ties with the first, in this ranking or in the potential's alone, so its values could have come first"], "bonding": "shortest distance across 2.52 Å (Mo–Ge, the film's atom first); contacts within 1.17 times their covalent radii and 0.7 Å of both atoms' shortest: Mo–Ge 26.8 per nm² at 2.52–2.98 Å, Mo–Nb 14.9 per nm² at 2.73–3.08 Å", "structure": {"cell_A": [[4.957, 0.0, 0.0], [0.0, 6.768, 0.0], [0.0, 0.0, 40.32]], "symbols": "Ge Ge Ge Nb Nb Ge Ge Ge Nb Ge Ge Ge Nb Nb Ge Ge Ge Nb Ge Ge Ge Nb Nb Ge Ge Ge Nb Si Si Mo Mo Mo Mo Mo Mo Si Si Mo Mo Mo Mo Mo Mo Si Si Mo Mo Mo Mo Mo Mo Si Si Mo Mo Mo Mo Mo Mo", "substrate_atoms": 27, "positions_from_the_learned_potential_A": [[1.03, 0.1, 7.29], [3.94, 4.42, 7.29], [2.49, 2.26, 7.93], [3.68, 0.01, 8.69], [1.28, 4.5, 8.69], [0.0, 2.26, 9.17], [3.74, 4.49, 10.07], [1.22, 0.02, 10.07], [2.48, 2.26, 10.85], [3.75, 6.77, 11.49], [1.21, 4.51, 11.48], [4.96, 2.26, 12.16], [1.24, 0.0, 12.94], [3.72, 4.51, 12.94], [2.48, 2.26, 13.69], [1.25, 4.49, 14.36], [3.69, 6.74, 14.4], [4.94, 2.26, 15.07], [1.24, 6.76, 15.7], [3.71, 4.51, 15.91], [2.48, 2.28, 16.45], [3.68, 0.01, 17.27], [1.22, 4.49, 17.15], [4.83, 2.43, 18.0], [4.69, 4.95, 19.38], [1.25, 0.12, 18.29], [2.41, 2.28, 19.23], [2.33, 1.8, 33.03], [4.81, 5.07, 33.03], [4.81, 2.47, 32.46], [2.33, 4.39, 32.46], [3.56, 0.05, 31.49], [1.09, 0.05, 31.49], [4.8, 4.19, 30.66], [2.32, 2.67, 30.66], [2.32, 5.13, 29.81], [4.8, 1.73, 29.81], [4.8, 5.97, 28.95], [2.32, 0.89, 28.95], [3.56, 3.43, 28.08], [1.08, 3.43, 28.08], [4.8, 0.89, 27.21], [2.32, 5.97, 27.21], [2.32, 1.74, 26.34], [4.8, 5.12, 26.34], [4.8, 2.6, 25.49], [2.32, 4.26, 25.48], [3.56, 0.05, 24.61], [1.08, 0.05, 24.62], [4.8, 4.29, 23.76], [2.32, 2.55, 23.76], [2.33, 5.18, 22.91], [4.8, 1.7, 22.9], [4.81, 6.03, 21.99], [2.32, 0.84, 21.92], [3.57, 3.44, 21.37], [1.08, 3.44, 21.37], [4.8, 1.07, 20.25], [2.35, 5.67, 20.19]], "relaxed_positions_A": [[1.03, 0.1, 7.29], [3.94, 4.42, 7.29], [2.49, 2.26, 7.93], [3.68, 0.01, 8.69], [1.28, 4.5, 8.69], [0.0, 2.26, 9.17], [3.74, 4.49, 10.07], [1.22, 0.02, 10.07], [2.48, 2.26, 10.85], [3.75, 6.77, 11.49], [1.21, 4.51, 11.48], [4.96, 2.26, 12.16], [1.24, 0.0, 12.94], [3.72, 4.51, 12.94], [2.48, 2.26, 13.69], [1.25, 4.5, 14.38], [3.69, 6.75, 14.41], [4.94, 2.27, 15.06], [1.25, 6.78, 15.71], [3.7, 4.51, 15.92], [2.48, 2.26, 16.47], [3.67, -0.02, 17.34], [1.22, 4.48, 17.18], [4.78, 2.47, 18.07], [4.68, 4.96, 19.44], [1.22, 0.09, 18.33], [2.37, 2.25, 19.25], [2.34, 1.79, 33.09], [4.81, 5.06, 33.1], [4.81, 2.47, 32.53], [2.33, 4.39, 32.52], [3.57, 0.04, 31.55], [1.09, 0.04, 31.55], [4.81, 4.18, 30.73], [2.33, 2.67, 30.72], [2.33, 5.13, 29.88], [4.81, 1.72, 29.88], [4.81, 5.96, 29.01], [2.33, 0.89, 29.01], [3.57, 3.43, 28.14], [1.09, 3.42, 28.14], [4.81, 0.89, 27.27], [2.33, 5.96, 27.27], [2.33, 1.73, 26.41], [4.81, 5.12, 26.41], [4.81, 2.59, 25.55], [2.33, 4.25, 25.54], [3.56, 0.05, 24.68], [1.09, 0.04, 24.68], [4.81, 4.3, 23.83], [2.33, 2.54, 23.82], [2.33, 5.16, 22.98], [4.81, 1.7, 22.96], [4.81, 6.03, 22.05], [2.33, 0.83, 21.98], [3.59, 3.42, 21.4], [1.09, 3.43, 21.39], [4.81, 1.04, 20.27], [2.36, 5.71, 20.27]], "largest_force_eV_per_A": 0.024}, "notes_on_the_results": {"warnings": ["The joined cell has rearranged, moving an atom of Ge in NbGe₂ by 1.3 Å, and another search could end elsewhere."]}, "run_times": ["structure search with the learned potential PET-MAD and D3 (59 atoms): 217 s on 16 vCPUs (AMD EPYC).", "r²SCAN+rVV10 relaxation of a slab in our DFT code, 7 runs (27 to 59 atoms): 46 to 341 s each on 16 vCPUs (AMD EPYC, Intel Xeon).", "r²SCAN+rVV10 single point of a slab in our DFT code, 7 runs (27 to 59 atoms): 30 to 608 s each on 16 vCPUs (AMD EPYC, Intel Xeon)."]}